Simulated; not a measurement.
{"formula": "Au7Zn3Ga", "space_group": "C2/m", "property": "electric field gradients and quadrupole couplings", "method": {"name": "r²SCAN", "program": "dft", "known_error": "These runs use's own PAW data, which differ from the ground state's."}, "notes": ["The gradients are for atoms at rest. Vzz is the tensor's principal value of largest size. A coupling is the size of eQVzz/h, for the isotope's tabulated quadrupole moment Q (Stone, IAEA, INDC(NDS)-0833, 2021). A site's number counts its element's sites in the structure's order.", "Spin–orbit coupling is left out, which can move the gradients at and beside Au. In our tests it moved some heavy elements' by next to nothing, and Bi's in Bi₂Se₃ by over half.", "The remaining notes are on the crystal's structure and ground state.", "The crystal's structure is within 0.1 Å of space group Immm."], "caution": "Some of these results are doubtful; see the notes after them.", "values": {"sites": {"Au1": {"Vzz_1e21_V_per_m2": -12.9, "asymmetry": 0.76, "Vzz_axis": "along c (towards a neighbouring Ga)", "isotope": "197Au", "quadrupole_coupling_size_MHz": 170, "highest_NQR_line_MHz": 92.8}, "Au2": {"Vzz_1e21_V_per_m2": 11.8, "asymmetry": 0.36, "Vzz_axis": "along c", "isotope": "197Au", "quadrupole_coupling_size_MHz": 156, "highest_NQR_line_MHz": 79.5}, "Au3": {"Vzz_1e21_V_per_m2": 19.0, "asymmetry": 0.77, "Vzz_axis": "at 57° to its shortest bond (to Zn)", "isotope": "197Au", "quadrupole_coupling_size_MHz": 251, "highest_NQR_line_MHz": 137}, "Zn1": {"Vzz_1e21_V_per_m2": -6.74, "asymmetry": 0.1, "isotope": "67Zn", "quadrupole_coupling_size_MHz": 19.9, "highest_NQR_line_MHz": 5.96}, "Zn2": {"Vzz_1e21_V_per_m2": 3.19, "asymmetry": 0.86, "isotope": "67Zn", "quadrupole_coupling_size_MHz": 9.42, "highest_NQR_line_MHz": 2.55}, "Ga": {"Vzz_1e21_V_per_m2": 13.4, "asymmetry": 0.62, "isotope": "69Ga", "quadrupole_coupling_size_MHz": 55.4, "highest_NQR_line_MHz": 29.4}}}, "structure": {"cell": {"a": 9.432, "b": 9.703, "c": 4.919, "beta": 120.98}, "sites": [["Au", "2a", 0, 0, 0], ["Au", "4i", 0.3203, 0, 0.8234], ["Au", "8j", 0.1741, 0.2773, 0.6747], ["Zn", "2d", 0, 0.5, 0.5], ["Zn", "4g", 0, 0.2688, 0], ["Ga", "2c", 0, 0, 0.5]], "relaxed_in": "r²SCAN", "starting_structure": "a calculated one from the Alexandria database"}, "ground_state": {"method": "r²SCAN", "program": "dft", "energy_above_hull_meV_per_atom": 87, "magnetic_order": "none"}, "notes_on_the_results": {"notes": ["At Au1, a coarser mesh of k-points changes the gradient by 6%.", "By Löwdin's projections in the DFT code, Au1's d orbitals hold 9.71 electrons, and dxy + dx²−y² − (dxz + dyz)/2 − dz² is +0.13, with z along the axis of Vzz; Au2's d orbitals hold 9.76 electrons, and dxy + dx²−y² − (dxz + dyz)/2 − dz² is −0.06, with z along the axis of Vzz; Au3's d orbitals hold 9.78 electrons, and dxy + dx²−y² − (dxz + dyz)/2 − dz² is −0.01, with z along the axis of Vzz. These counts move charge from anions to cations, so they compare only between sites with like neighbours, and to about 0.03 electron. A positive imbalance makes Vzz more positive, but uneven p orbitals, which aren't counted, often outweigh it.", "The gradient at Au1, Au2 and Au3 is less sure than the known error says. Those of linear gold(I) were 11 to 38% too small, and those of square-planar gold(III) up to 1.9 mm/s off, most of all where the measured one is near zero.", "At Zn1, Zn2 and Ga, a coarser mesh of k-points may change the gradient by up to a quarter, or by 0.04 × 10²¹ V/m² where it is small.", "Where the asymmetry is near 1, Vzz's sign and axis say little."]}, "run_times": {"this_property": ["r²SCAN single point with electric field gradients (11 atoms, 1,152 k-points): 30 s on 16 vCPUs (Intel Xeon).", "r²SCAN single point with electric field gradients on a coarser k-mesh as a check (11 atoms, 486 k-points): 24 s on 4 vCPUs (AMD EPYC).", "r²SCAN single point (11 atoms, 486 k-points): 47 s on 16 vCPUs (Intel Xeon).", "Together these used 22 vCPU-minutes."]}}